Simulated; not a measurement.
{"formula": "CdSb", "space_group": "Pbca", "property": "the elastic constants, and the bulk, shear and Young's moduli", "method": {"name": "small strains, starting from the crystal as relaxed in r²SCAN+D4", "program": "our DFT code", "run_in": "r²SCAN+D4", "as_run": ["Our DFT code strained the relaxed crystal, in r²SCAN+D4."], "in_general": "The cell is strained slightly along each independent direction, its atoms are relaxed, and the elastic constants are read from the stresses, in the ground state's own method and magnetic order. The moduli are Hill's means for a dense polycrystal at 0 K. They say how a perfect crystal gives at first, and nothing of when it yields or breaks. Our DFT code, VASP or ABINIT gives the forces and stresses, and our own scripts fit the constants to them. Outside our DFT code they also relax the atoms, and they correct VASP's stress for its cutoff."}, "notes": ["Our DFT code strained the relaxed crystal, in r²SCAN+D4."], "structure": {"cell": {"a": 6.506, "b": 8.291, "c": 8.591}, "sites": [["Cd", "8c", 0.0456, 0.1206, 0.1334], ["Sb", "8c", 0.1395, 0.5739, 0.8968]], "relaxed_in": "r²SCAN+D4", "starting_structure": "a measured one from the Crystallography Open Database"}, "values": {"bulk_modulus_in_GPa": 48, "shear_modulus_in_GPa": 22, "Young's_modulus_in_GPa": 57}, "notes_on_the_results": {"notes": ["Elastic constants in GPa (atoms relaxed under strains of about 1%, x along a and y in the plane of a and b): C₁₁ = 72.3, C₁₂ = 36.3, C₁₃ = 31.3, C₂₂ = 85.5, C₂₃ = 33.3, C₃₃ = 77.4, C₄₄ = 14.7, C₅₅ = 29.6, C₆₆ = 24.0.", "A polycrystal, by Hill's mean: bulk modulus 48.4 GPa, shear modulus 22.0 GPa, Young's modulus 57.3 GPa, Poisson's ratio 0.30.", "A scan of these strained cells with the program dftd4 found no sharp step in D4."]}, "run_times": {"this_calculation": ["Our DFT code, r²SCAN+D4 relaxation in a fixed cell for the elastic constants, 7 runs (16 atoms, 704 k-points): from 95 s (3 steps) to 7.8 min (5 steps) on 16 vCPUs, summing to 36 min.", "dftd4, D4 dispersion coefficients under strain (16 atoms): 1 s on 4 vCPUs (AMD EPYC).", "Together these used 9.7 vCPU-hours."]}}